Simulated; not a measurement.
{"formula": "CrNi2Pt", "space_group": "P4/mmm", "property": "magnetic ground state among collinear orders", "method": {"name": "r²SCAN", "program": "dft", "known_error": "On metals of V to Ni other than oxides and halides in our tests, it told rightly whether a magnet has a net moment or is an antiferromagnet in 82 of 96, made strong magnets' net moments 14% too large on average, and gave moments to 13 of 22 that have no magnetic order. Its competing phases and elements may have used any of our builds. Put on one zero, their energies agreed within 0.13 meV per atom in nine of ten, but about one magnetic run in fifty ended in another state."}, "notes": ["The moments are spins alone, and a site's is that within a sphere whose radius is about 0.4 of its atom's shortest bond.", "The values with spin–orbit coupling rest on a further run, with no atom moved and the spins started along c. All the others leave it out.", "The polarisation is averaged over about 0.1 eV.", "Moments that are too large can reverse the polarisation's sign, as they do in iron.", "r²SCAN puts the magnetic metals Cr, Fe and Co too low in energy beside many of their compounds, so one that has been made can seem unstable, most of all where that element is among its competing phases.", "In our tests r²SCAN made most magnetic metals' net moments too large, a few by over half. A weak moment can be several times too large, and even a large one may not be real."], "caution": "Some of these results are doubtful; see the notes after them.", "values": {"magnetic_order": "ferrimagnetic", "kind_of_order_is_decided_in_this_method": true, "net_moment_μB_per_formula_unit": 2.21, "magnetisation_T": 0.52, "site_moments_μB": {"Cr": 2.85, "Ni": -0.37, "Pt": -0.12}, "spin_polarisation_at_fermi_level_percent": 85, "with_spin_orbit": {"sizes_of_spin_moments_μB": {"Cr": 2.83, "Ni": 0.33}, "net_spin_moment_μB_per_formula_unit": 2.27}, "without_it_on_the_same_k_points": {"sizes_of_spin_moments_μB": {"Cr": 2.85, "Ni": 0.37}, "net_spin_moment_μB_per_formula_unit": 2.22}, "list_of_orders": [{"order": "parallel spins on Cr with Ni opposed", "energy_meV_per_magnetic_atom": 0}, {"order": "spins opposed in all of the Cr–Cr pairs at 3.62 Å and all at 3.70 Å", "energy_meV_per_magnetic_atom": 49}, {"order": "spins opposed in none of the Cr–Cr pairs at 3.62 Å and 1/4 at 3.70 Å", "energy_meV_per_magnetic_atom": 71}, {"order": "spins opposed in none of the Cr–Cr pairs at 3.62 Å and all at 3.70 Å", "energy_meV_per_magnetic_atom": 189}]}, "structure": {"cell": {"a": 3.696, "c": 3.626}, "sites": [["Cr", "1a", 0, 0, 0], ["Ni", "2e", 0, 0.5, 0.5], ["Pt", "1c", 0.5, 0.5, 0]], "relaxed_in": "r²SCAN", "starting_structure": "a calculated one from the Open Quantum Materials Database"}, "ground_state": {"method": "r²SCAN", "program": "dft", "energy_above_hull_meV_per_atom": 79}, "notes_on_the_results": {"notes": ["By their coarse meshes of k-points, the list's energies can be several meV off.", "This is the lowest state found from nine collinear starts. The list's distances and energies, per Cr, are from rougher runs with fewer k-points, on the structure relaxed from parallel spins. With the two compared states relaxed and with the full k-points, the best other state whose large spins aren't parallel lies 35 meV per Cr higher. The list leaves out further states, from +199 up."]}}